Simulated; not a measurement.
{"formula": "PdGeSe", "space_group": "P2_1/c", "property": "band gap", "method": {"name": "HSE06, without phonons or spin–orbit coupling", "program": "dft", "known_error": "In our tests HSE06 closed several narrow gaps, of up to 0.3 eV, and an optical one of 0.75 eV. A zero can also be false where the real crystal has a lower symmetry."}, "notes": ["The calculation keeps the crystal's symmetry, so it could miss a gap that needs orbitals or charges to order, or atoms to pair."], "caution": "The crystal's structure or ground state is in some doubt; see the notes after the results.", "values": {"band_gap_eV": 0.0}, "structure": {"cell": {"a": 6.316, "b": 6.093, "c": 6.195, "beta": 103.2}, "sites": [["Pd", "4e", 0.2401, 0.0105, 0.2537], ["Ge", "4e", 0.1389, 0.1206, 0.8587], ["Se", "4e", 0.3409, 0.6239, 0.1614]], "relaxed_in": "r²SCAN", "starting_structure": "a calculated one from the Alexandria database"}, "ground_state": {"method": "r²SCAN", "program": "dft", "energy_above_hull_meV_per_atom": 12, "band_gap_eV": 0.0, "magnetic_order": "none"}, "notes_on_the_results": {"notes": ["The valence and conduction bands overlap, by at least 0.37 eV.", "The remaining notes are on the crystal's structure and ground state.", "The crystal lies 12 meV per atom above another structure of this formula, one built by analogy in space group Pbca."]}, "run_times": {"this_property": ["HSE06 single point with band energies (12 atoms, 72 k-points, bands at 8 k-points): 48 s on 16 vCPUs (Intel Xeon).", "HSE06 single point (12 atoms, 72 k-points): 34 s on 16 vCPUs (Intel Xeon).", "Together these used 22 vCPU-minutes."]}}